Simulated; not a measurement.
{"formula": "TlBiCoCl6", "space_group": "P312", "property": "band gap", "method": {"name": "HSE06, without phonons or spin–orbit coupling, but for the values that name the coupling", "program": "dft", "known_error": "In our tests on 44 magnetic insulators of 3d metals, HSE06 missed the measured gap, mostly an edge of absorption, by 0.7 eV on average, and was usually too wide."}, "notes": ["The least direct gap is taken within one spin.", "HSE06's band edges were sought on its k-mesh, at points where the ground state's bands lie at or near their edges, and where its own levels pointed to a narrower gap. So a place that symmetry doesn't fix is usually taken from those bands, and is only rough.", "Excitations within a partly filled d shell can absorb light far below this gap.", "That is with the moments along c, and is only an estimate, since a magnet's band edges may be other states in the two methods.", "Coordinates of k are in the reciprocal axes of the conventional cell.", "The remaining notes are on the crystal's structure and ground state.", "r²SCAN+U+rVV10 can choose the wrong magnetic order, or give one to a crystal that really has none."], "caution": "The crystal's structure or ground state is in some doubt; see the notes after the results.", "values": {"band_gap_eV": 3.66, "gap_type": "between opposite spins", "valence_top_at": "near k = (0.33, 0.33, 0.2)", "conduction_bottom_at": "near k = (0.33, 0.33, 0.08)", "least_direct_gap_eV": 3.88, "least_direct_gap_at": "near k = (0.33, 0, 0)", "band_gap_with_spin_orbit_eV": 3.46, "sizes_of_the_largest_moments_within_atomic_spheres_μB": {"Co": 2.7}}, "structure": {"cell": {"a": 6.744, "c": 6.77}, "sites": [["Tl", "1a", 0, 0, 0], ["Bi", "1d", "1/3", "2/3", 0.5], ["Co", "1f", "2/3", "1/3", 0.5], ["Cl", "6l", 0.3811, 0.0285, 0.2858]], "relaxed_in": "r²SCAN+U+rVV10 (U = 2.3 eV on Co)", "starting_structure": "a calculated one from the Alexandria database"}, "ground_state": {"method": "r²SCAN+U+rVV10", "program": "dft", "energy_above_hull_meV_per_atom": 48, "band_gap_eV": 2.73, "band_gap_with_spin_orbit_eV": 2.53, "magnetic_order": "ferromagnetic", "kind_of_order_is_decided_in_this_method": false}, "notes_on_the_results": {"notes": ["The valence top is in the majority spin, and the conduction bottom in the other.", "At their nearest, the two edges' k-points lie 0.11 Å⁻¹ apart.", "The gap with spin–orbit coupling is HSE06's, less the 0.20 eV that the coupling takes from the gap in r²SCAN+U+rVV10 on this structure.", "The remaining notes are on the crystal's structure and ground state.", "The magnetic order is undecided, since the lowest states are too close to rank with confidence.", "The gap depends on the order: in r²SCAN+U+rVV10 and on the same k-points, another state, with opposed spins and no net moment, has a gap that is 0.09 eV wider."]}, "run_times": {"this_property": ["HSE06 single point with band energies (9 atoms, 3×3×3 k-mesh, bands at 5 k-points, spin-polarised): 48 s on 16 vCPUs (Intel Xeon)."]}}